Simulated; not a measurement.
{"formula": "MnPO4", "space_group": "Pnma", "property": "orbital make-up of the electronic states", "method": {"name": "r²SCAN+U (U = 1.7 eV on Mn), with Löwdin's projections of the states", "program": "our DFT code", "known_error": "In our tests on eleven compounds of Cr to Ni, VASP's U, which acts on other orbitals than our DFT code's, gave the d states 1 to 9 points more of the valence edge, in one made the lowest empty state another band's, and moved the d states' centre up by up to 0.4 eV and the anion's p down by up to 0.6 in the five where those were compared, while another choice of orbitals often changes a share by 10 to 60% of itself."}, "notes": ["Our DFT code projects the states on free atoms' orbitals, made orthogonal by Löwdin's method, and our own script averages over energy, so counts and shares are approximate.", "A shell's centre is the mean energy of the middle 80% of its filled states, over all its element's atoms, and its marks are the means around their 10% and 90% points. Its count includes its share of the bonds, so a formally empty shell has one too.", "What a shell has below the lowest energy that is counted, as in the 2s bands of N, O and F, is left out, so its count can be short.", "Energies are from the valence-band top, and states are counted down to −12 eV. A shell may have gaps between its marks, so its centre is a mean and needn't be a level. Weight in a distant band can pull a mark far out, and the centre too.", "The U lowers the filled states of the shell that it acts on and raises the empty ones, so these figures depend on its size.", "The shares of the highest filled and the lowest empty state are means over any states that are degenerate with them. Those within 0.3 eV can differ, since a flatter band nearby can outweigh that state.", "The rest of the states lies in shells that aren't named, such as most elements' outer s, or in no orbital, as between the atoms. Most metals' empty p shells aren't projected on, so their neighbours' counts and shares take in part of that weight.", "The remaining notes are on the crystal's structure and ground state.", "In our tests on oxides, the gap in r²SCAN with a U missed measured ones by 0.5 eV on average, and was about as often too wide as too narrow.", "r²SCAN+U can choose the wrong magnetic order, or give one to a crystal that really has none."], "caution": "The crystal's structure or ground state is in some doubt; see the notes after the results.", "structure": {"cell": {"a": 9.681, "b": 5.941, "c": 4.812}, "sites": [["Mn", "4c", 0.2134, 0.25, 0.0838], ["P", "4c", 0.4023, 0.25, 0.6012], ["O", "4c", 0.0583, 0.25, 0.8505], ["O", "4c", 0.3773, 0.25, 0.2872], ["O", "8d", 0.1673, 0.5476, 0.2477]], "relaxed_in": "r²SCAN+U (U = 1.7 eV on Mn)", "starting_structure": "a calculated one from the Open Quantum Materials Database"}, "values": {"filled_shells": {"Mn 3d": {"electrons_per_atom": 4.9, "centre_eV": -3.44, "lower_mark_eV": -6.1, "upper_mark_eV": -0.9}, "P 3p": {"electrons_per_atom": 1.0, "centre_eV": -5.69, "lower_mark_eV": -6.8, "upper_mark_eV": -2.8}, "O 2p": {"electrons_per_atom": 5.0, "centre_eV": -3.47, "lower_mark_eV": -7.0, "upper_mark_eV": -1.0}}, "shares_within_0.3_eV_of_the_valence_band_top_percent": {"O 2p": 64, "Mn 3d": 32, "the rest": 3}, "shares_within_0.3_eV_of_the_conduction_band_bottom_percent": {"Mn 3d": 60, "O 2p": 29, "P 3p": 2, "the rest": 10}, "shares_of_the_highest_filled_state_percent": {"O 2p": 70, "Mn 3d": 28, "the rest": 2}, "shares_of_the_lowest_empty_state_percent": {"Mn 3d": 63, "O 2p": 23, "P 3p": 2, "the rest": 12}}, "ground_state": {"method": "r²SCAN+U", "program": "our DFT code", "energy_above_hull_meV_per_atom": 16, "magnetic_order": "antiferromagnetic"}, "notes_on_the_results": {"notes": ["The remaining notes are on the crystal's structure and ground state.", "The crystal lies 16 meV per atom above another structure of this formula, one built by analogy with a form of MnAsO₄, in space group P2_1/c.", "The electrons with a U may settle in several states, and this is the lowest that a search found in this cell."]}, "run_times": {"this_property": ["Our DFT code, r²SCAN+U single point with density of states (24 atoms, 75 k-points, 720-point k-mesh for the density of states, spin-polarised): 3.3 min on 16 vCPUs (Intel Xeon)."]}}